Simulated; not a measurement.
{"formula": "CaLa2MnO6", "space_group": "R-3", "property": "altermagnetism and spin splitting", "method": {"name": "r²SCAN+U (U = 1.7 eV on Mn)", "program": "dft", "known_error": "Its classing of a given order agreed with a second analysis for all 137 antiferromagnets in our tests, so it is as sure as the calculated order and structure."}, "notes": ["These values belong to the calculated collinear order, which may well not be the real one, and another order would have others.", "The remaining notes are on the crystal's structure and ground state.", "In our tests on oxides, the gap in r²SCAN with a U missed measured ones by 0.5 eV on average, and was about as often too wide as too narrow.", "r²SCAN+U can choose the wrong magnetic order, or give one to a crystal that really has none."], "structure": {"cell": {"a": 5.783, "c": 13.513}, "sites": [["Ca", "3a", 0, 0, 0], ["La", "6c", 0, 0, 0.2577], ["Mn", "3b", 0, 0, 0.5], ["O", "18f", 0.0385, 0.4309, 0.2478]], "relaxed_in": "r²SCAN+U (U = 1.7 eV on Mn)", "starting_structure": "a calculated one from the Materials Project"}, "values": {"is_altermagnet": false, "largest_spin_moment_within_a_sphere_μB": 2.61}, "ground_state": {"method": "r²SCAN+U", "program": "dft", "energy_above_hull_meV_per_atom": 13, "magnetic_order": "antiferromagnetic"}, "notes_on_the_results": {"notes": ["In the calculated order, spins are opposed in 2/3 of the Mn–Mn pairs at 5.61 Å and in 2/3 at 5.78 Å. The real crystal's pattern can be another.", "It isn't an altermagnet, since a translation takes one spin's atoms to the other's, which makes the two spins' bands the same at every k-point. None of the orders that were searched is one.", "The remaining notes are on the crystal's structure and ground state.", "The crystal lies 13 meV per atom above another structure of this formula, one from our own calculations in space group P2_1/c."]}}